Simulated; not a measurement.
{"formula": "Mg2Cd3TeS4", "space_group": "I-4m2", "property": "point defect", "of": {"defect": "Te vacancy"}, "method": {"name": "r²SCAN+rVV10 supercell at one k-point, searched from several starting structures in PBEsol, corrected for its size, and set against HSE06's band edges", "program": "VASP 6.6.1, with our DFT code for the band edges and the permittivity, and pydefect 0.10.1 for the correction", "known_error": "Seven anion vacancies' levels were 0.6 eV from measured ones on average; formation energies were 0.5 eV off for Schottky and Frenkel pairs, nearly all in halides, and a like calculation of neutral oxygen vacancies was 0.8 eV off."}, "notes": ["Charges from +2 to −2 were calculated, in a supercell of 90 atoms whose images lie 12.6 Å apart. There, at one mean-value k-point, away from Γ, VASP relaxed 13 defect structures with PBEsol, and then, with r²SCAN+rVV10, the best at each charge that the defect held. A relaxation stops, often at its first step in the second functional, once it is predicted to gain under 4 meV more in the first or 8 meV in the second, and that gain is counted. One that runs out of steps may have up to 50 meV left. The size correction (after Kumagai and Oba) uses a static permittivity of 8.2 to 8.3 by axis.", "The remaining notes are on the crystal's structure and ground state.", "The gap in r²SCAN+rVV10 is typically 20 to 30% too narrow, by our tests."], "caution": "Some of these results are doubtful; see the notes after them.", "values": {"host_band_gap_eV": 1.77, "stable_charges": [2, 0, -1, -2], "transition_levels": [{"charges": "+2/0", "above_valence_band_eV": 0.42, "below_conduction_band_eV": 1.35}, {"charges": "0/-1", "above_valence_band_eV": 1.07, "below_conduction_band_eV": 0.7}, {"charges": "-1/-2", "above_valence_band_eV": 1.47, "below_conduction_band_eV": 0.3}], "formation_energy_with_fermi_level_at_valence_band_top_eV": {"+2": 0.28, "+1": 0.9, "0": 1.12, "-1": 2.19, "-2": 3.66}, "formation_energy_with_fermi_level_in_mid_gap_eV": 1.12, "growth_for_these_energies": {"favours_the_defect": "most", "chemical_potentials_from_elements_at_0_K_eV": {"Te": -1.03}, "in_equilibrium_with": ["the phases into which the crystal would decompose, in its place", "elemental Cd", "solid CdTe from the Materials Project"]}, "opposite_growth": {"chemical_potentials_from_elements_at_0_K_eV": {"Te": 0.0}, "in_equilibrium_with": ["the phases into which the crystal would decompose, in its place", "elemental Te"], "adds_to_formation_energy_eV": 1.03}, "unpaired_electrons": {"+2": 0, "0": 0, "-1": 1, "-2": 0}, "capture_of_a_carrier": {"charge_before": -1, "captures": "hole", "zero_phonon_line_eV": 1.07, "relaxation_energy_eV": 0.42, "mean_phonon_energy_meV": 23, "huang_rhys_factor": null, "classical_barrier_to_nonradiative_capture_eV": 0.25, "emission_peak_if_radiative_eV": 0.65, "emission_width_at_300_K_eV": 0.36}}, "structure": {"cell": {"a": 4.211, "c": 28.906}, "sites": [["Mg", "4e", 0, 0, 0.4066], ["Cd", "2a", 0, 0, 0], ["Cd", "4e", 0, 0, 0.1875], ["Te", "2c", 0, 0.5, 0.25], ["S", "4f", 0, 0.5, 0.0495], ["S", "4f", 0, 0.5, 0.6375]], "relaxed_in": "r²SCAN+rVV10", "starting_structure": "a calculated one, made by putting other elements into a structure from the Materials Project or the Crystallography Open Database and relaxing it with the learned potential PET-OMat"}, "ground_state": {"method": "r²SCAN+rVV10", "program": "our DFT code", "energy_above_hull_meV_per_atom": 51, "magnetic_order": "none"}, "notes_on_the_results": {"notes": ["Aligned by the mean electrostatic potential, HSE06's valence-band top lies 0.26 eV below r²SCAN+rVV10's, and its conduction-band bottom 0.18 eV above r²SCAN+rVV10's, whose gap is 1.32 eV with the supercell's settings. These values leave out spin–orbit coupling, which narrows the ground state's gap by 0.09 eV. Unless it is said below, a deep level stays put while those edges move, so its depth changes by that edge's shift.", "The level (+2/0) takes more than one electron at once (negative U), and there the charge +1 lies 0.20 eV higher.", "At a charge of +2, its 4 nearest Cd (at first 2.77 Å away) move about 0.45 Å outwards. At a charge of 0, its 4 nearest Cd (at first 2.77 Å away) move by up to 0.1 Å outwards and 0.7 Å inwards. At a charge of −1, with one unpaired electron and 56% of the atoms' spin on four Cd, its 4 nearest Cd (at first 2.77 Å away) move about 0.65 Å inwards. At a charge of −2, its 4 nearest Cd (at first 2.77 Å away) move about 0.6 Å inwards.", "These energies put the crystal 51 meV per atom above its competing phases of other formulas, so it is taken as level with them, which narrows the chemical potentials' range or fixes them.", "At a charge of −1 the defect can capture a hole from the valence-band top, which frees 1.07 eV. The atoms then move, by 13.7 amu^½ Å in mass-weighted distance, and give 0.42 eV to phonons, so the emission peaks at 0.65 eV. Of that relaxation, 0.10 eV is the correction for the cell's size, mostly for the ions' polarisation beyond it. The motion and its forces are only those within the cell. By the forces that set off that motion, the phonons' mean energy is 23 meV, and so the Huang–Rhys factor is 18. That makes the band 0.23 eV wide at half its height in the cold, and 0.36 eV at 300 K. The two states' parabolas cross 0.25 eV up, which is the classical barrier to capture without light. Any error in HSE06's gap passes into these energies. Stiff modes rule the phonons' mean energy, and far softer ones the atoms' motion, so that Huang–Rhys factor can't be trusted. In our tests in GaN, this method's emission peaks were 0.15 to 0.9 eV too low.", "No growth is in equilibrium with so unstable a crystal. Its own atoms' chemical potentials are on average 0.05 eV higher than those that are used, and one element's may be many times that, which would shift the formation energies, but not the levels."]}, "run_times": {"this_property": ["Our DFT code, r²SCAN single point, 2 runs (10 atoms): 8 s (49 k-points) and 33 s (243 k-points) on 4 vCPUs (Intel Xeon).", "Our DFT code, r²SCAN single point with band energies, 2 runs (10 atoms, 49 k-points): 5 s (bands at 8 k-points) and 15 s (bands at 34 k-points) on 4 vCPUs (AMD EPYC).", "Our DFT code, HSE06 single point with band energies (10 atoms, 81 k-points, bands at 1 k-point): 97 s on 16 vCPUs (AMD EPYC).", "Our DFT code, r²SCAN single point with band energies (10 atoms, 81 k-points, bands at 4 k-points): 11 s on 4 vCPUs (AMD EPYC).", "Our DFT code, r²SCAN DFPT Γ-point phonons, permittivity and Born charges with their ground state (10 atoms, 81 k-points, 200-point k-mesh for the density and further k-points of its own for the field's response): 67 s on 16 vCPUs (AMD EPYC).", "pydefect, finite-size charge corrections, 15 runs: 2 to 3 s each on 4 vCPUs (AMD EPYC), summing to 41 s.", "Its runs, timed or not, include those on the perfect crystal, and any on an element, but not those behind its hull of competing phases."]}}